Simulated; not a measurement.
{"formula": "Y3Ga5O12", "space_group": "Ia-3d", "property": "the electronic and static permittivities, Born charges and optical vibrations at Γ", "method": {"name": "the dielectric response, starting from the crystal as relaxed in RPBE", "program": "our DFT code", "run_in": "RPBE", "as_run": ["Our DFT code calculated the response to a field and the vibrations at Γ by perturbation theory in RPBE, for the relaxed crystal."], "by_quantity": ["birefringence: RPBE, of the electrons alone, at long wavelengths; in size", "refractive index: RPBE, of the electrons alone, at long wavelengths"], "in_general": "Perturbation theory gives the electronic permittivity and, except in most magnets, the Born charges. Where it can't take the ground state's functional, another stands in. Harmonic vibrations give the ions' part. Against measurements, r²SCAN's electronic permittivity was typically 5% off (HSE06's 2%), at worst 31% high or 66% low, and the top frequency 3%. Across 120 crystals, r²SCAN's static permittivity was typically 4% off below 20, and 21% above. Our DFT code gives the electrons' response and force constants. A repeat uses VASP. Our own scripts take slopes where runs give only forces or Berry phases, impose symmetry and sum rules, find the modes, and apply Gonze and Lee's formulas."}, "notes": ["Our DFT code calculated the response to a field and the vibrations at Γ by perturbation theory in RPBE, for the relaxed crystal."], "structure": {"cell": {"a": 12.527}, "sites": [["Y", "24c", 0.125, 0, 0.25], ["Ga", "16a", 0, 0, 0], ["Ga", "24d", 0.375, 0, 0.25], ["O", "96h", 0.0264, 0.0549, 0.6508]], "relaxed_in": "RPBE", "starting_structure": "a measured one from the Crystallography Open Database"}, "values": {"electronic_permittivity": 4.18, "static_permittivity": 15.6, "refractive_index": 2.043, "birefringence": 0, "lowest_optical_vibration_at_Γ_in_cm⁻¹": 90, "highest_vibration_at_Γ_without_the_longitudinal_shift_in_cm⁻¹": 688, "highest_vibration_at_Γ_with_the_longitudinal_shift_in_cm⁻¹": 688}, "notes_on_the_results": {"notes": ["Electronic permittivity ε∞, with the ions held: 4.18. Well below the gap and above the vibrations, the mean gives a refractive index of 2.043.", "Born charges in e, as means over directions: Y +3.81, Ga1 +3.38, Ga2 +2.79 (principal values +2.59, +2.59 and +3.20), O −2.21 (principal values −2.59, −2.08 and −1.97).", "Static permittivity, with the ions free and the cell held: 15.6. Of the 11.4 that the ions add to the mean, 3.78 comes from the vibration at 295 cm⁻¹ (kinetic energy 48% O, 31% Ga and 21% Y), 1.27 from that at 342 cm⁻¹ (63% O and 35% Ga) and 1.14 from that at 129 cm⁻¹ (69% Y and 27% Ga). The lowest vibration that adds 0.1 or more is at 90 cm⁻¹ (67% Y and 24% Ga), and adds 0.27. The polar vibrations' mean frequency, weighted by what each adds and taken over inverse squares, is 196 cm⁻¹.", "Optical vibrations at Γ, without the longitudinal shift, run from 90 to 688 cm⁻¹, and number 237. The lowest one's kinetic energy is 67% Y and 24% Ga, and the highest one's 89% O and 10% Ga. With the field that a long polar wave brings, the polar vibrations reach 658 cm⁻¹ at most, so the highest frequency is still the 688 of one that isn't polar."]}, "run_times": {"this_calculation": ["Our DFT code, RPBE DFPT Γ-point phonons, permittivity and Born charges with their ground state (80 atoms, 3×3×3 k-mesh, 4×4×4 k-mesh for the field's response in a reduced basis): 15 min on 32 vCPUs (AMD EPYC)."]}}